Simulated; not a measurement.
{"material": "Pm-3m ScPd₃(111) on R-3m PdCoO₂(0001)", "family": "joints between two conductors", "design": {"substrate": "PdCoO2", "film": "ScPd3", "fit": 1}, "method": "One abrupt interface between two stoichiometric slabs in vacuum, at 0 K, with the film strained to the substrate. Indices are on the axes of each space group's standard setting. Each crystal was relaxed beforehand in r²SCAN+rVV10 in VASP. The learned potential PET-MAD ranked its faces and endings, and with D3 chose the arrangement, and but for magnetic metals and some other magnets set the film's thinning and inner displacements and each slab's far face, which DFT holds as they are. r²SCAN+rVV10 in our DFT code (PAW, 480 eV, dipole correction) relaxed up to 6 Å on each side of the interface, and the same atoms of each slab alone, for up to three pairs of endings. The values are those of the pair with the highest work of separation less the cost of its two cuts, which is the potential's less what the bare slabs gain in DFT.", "check_against_measurements": {"summary": "The works were compared with published values for 30 pairs. The 6 pairs of solid elements, whose values rest on estimated surface energies, were 0.27 J/m² off (root mean square), but the 24 of a metal on a carbide, nitride or boride, mostly measured as liquid drops and then raised by 28% (the median by which the solid metals' calculated surface energies exceed their liquids' measured surface tensions), were 1.3 J/m² too high on average, and their differences hardly beat predicting none (1.15 against 1.26 J/m²). The work functions of 41 faces, nearly all of elements, were 0.31 eV off, and 0.11 eV too low on average. Works between other compounds, and the distance, are unchecked. About a fifth of the library was added after this comparison: most of its magnets, ordered alloys and semimetals, every crystal of over 24 atoms, and those with Pr, Nd or a noble gas.", "properties": {"work of separation": {"bar": "missed, with an error in a change of 1.18 J/m², against a bar of 0.45 and 1.44 for predicting no change", "least_change_taken_as_resolved": "1.45 J/m²"}, "contact potential": {"bar": "missed, with an error in a change of 0.41 eV, against a bar of 0.30 and 0.82 for predicting no change", "least_change_taken_as_resolved": "0.45 eV"}}}, "warnings": ["Nothing tests how far the two crystals would react in time, or whether this interface could be grown. Other faces, endings or oxygen contents can give very different values."], "substrate": {"formula": "PdCoO2", "space_group": "R-3m", "lattice_lengths_A": [2.817, 2.817, 17.74], "face": "(0001)", "cells_in_the_ending": 1, "outer_planes_before_relaxing": "Pd, O at 2.0 Å, Co at 3.0 Å", "on_the_relaxed_bare_face": "each element's outermost atom lies at a depth of 0.0 Å for Pd, 2.0 Å for O and 3.0 Å for Co", "bare_work_function_eV": 4.52}, "film": {"formula": "ScPd3", "space_group": "Pm-3m", "lattice_lengths_A": [3.966, 3.966, 3.966], "face": "(111)", "cells_in_the_ending": 1, "outer_planes_before_relaxing": "ScPd₃, ScPd₃ at 2.3 Å", "on_the_relaxed_bare_face": "each element's outermost atom lies at a depth of 0.0 Å for Pd and 0.1 Å for Sc", "note": "The lattice lengths are the unstrained crystal's, and the bare levels the strained film's.", "bare_work_function_eV": 4.51}, "fit": "1 cell of ScPd₃(111) on 4 of PdCoO₂(0001), with [01-1] along [1-210], in 27.5 Å² and 56 atoms; the film is strained by +0.5% and +0.5% in the plane and −0.1% along its normal", "values": {"work_of_separation_J_per_m2": 4.45, "shortest_distance_across_A": 2.73, "contact_potential_eV": -0.01}, "standard_errors": {}, "definitions": {"work_of_separation_J_per_m2": "The energy to part the interface into two relaxed slabs, with the film still strained.", "shortest_distance_across_A": "The shortest distance between an atom of the substrate and one of the film.", "contact_potential_eV": "The film's work function less the substrate's, on the bare faces that join."}, "search": ["the learned potential PET-MAD, with D3's dispersion, relaxed 32 placings of 2 pairs of endings, and has a work of separation of 4.42 J/m² for this one", "PdCoO₂ ends, before relaxing and in one cell of its face, in Pd, O at 2.0 Å, Co at 3.0 Å", "ScPd₃ ends, before relaxing and in one cell of its face, in ScPd₃, ScPd₃ at 2.3 Å"], "other_endings": ["in the same DFT with PdCoO₂ ending in O, Co at 1.0 Å, O at 1.9 Å, which ranks 0.85 J/m² behind: contact potential −3.38 eV and work of separation 3.58 J/m², with a bare work function of 7.89 eV for PdCoO₂ and Sc–O nearest across (its joined cell's furthest atom, of Pd, moved 0.09 Å)"], "bonding": "shortest distance across 2.73 Å (Pd–Pd, the film's atom first); contacts within 1.17 times their covalent radii and 0.7 Å of both atoms' shortest: Pd–Pd 32.7 per nm² at 2.73–2.77 Å, Sc–Pd 10.9 per nm² at 2.74 Å", "structure": {"cell_A": [[5.634, 0.0, 0.0], [-2.817, 4.879, 0.0], [0.0, 0.0, 38.4]], "symbols": "O Co O Pd O Co O Pd O Co O Pd O Co O Pd O Co O Pd O Co O Pd O Co O Pd O Co O Pd Sc Pd Pd Pd Sc Pd Pd Pd Sc Pd Pd Pd Sc Pd Pd Pd Sc Pd Pd Pd Sc Pd Pd Pd", "substrate_atoms": 32, "positions_from_the_learned_potential_A": [[1.41, 0.82, 7.53], [0.0, 1.63, 8.39], [-1.41, 2.45, 9.38], [-1.41, 2.44, 11.34], [-1.41, 2.44, 13.34], [1.41, 0.81, 14.3], [-0.01, 1.62, 15.23], [0.03, 1.65, 17.33], [0.0, 3.26, 7.53], [-1.41, 4.07, 8.39], [0.0, 0.01, 9.38], [0.0, 0.0, 11.34], [-2.81, 4.88, 13.34], [-0.0, 3.25, 14.3], [-1.41, 4.07, 15.24], [-1.41, 4.07, 17.31], [4.23, 0.82, 7.53], [2.82, 1.63, 8.39], [1.41, 2.45, 9.38], [1.41, 2.44, 11.34], [1.41, 2.44, 13.34], [4.23, 0.81, 14.29], [2.83, 1.62, 15.23], [2.79, 1.64, 17.33], [2.82, 3.26, 7.53], [1.41, 4.07, 8.39], [2.82, 0.01, 9.38], [2.82, 0.0, 11.34], [-0.0, 4.88, 13.34], [2.82, 3.25, 14.3], [1.41, 4.08, 15.23], [1.41, 4.03, 17.33], [-1.4, 4.06, 30.79], [1.42, 4.03, 30.87], [0.02, 1.63, 30.87], [2.8, 1.63, 30.87], [1.41, 2.43, 28.65], [4.23, 2.43, 28.62], [0.01, 4.87, 28.62], [2.82, 4.87, 28.62], [4.23, 0.81, 26.35], [1.42, 0.81, 26.35], [2.83, 3.25, 26.35], [0.01, 3.25, 26.35], [-1.4, 4.06, 24.06], [1.42, 4.06, 24.06], [0.01, 1.62, 24.06], [2.83, 1.62, 24.06], [1.42, 2.44, 21.77], [-1.4, 2.43, 21.8], [0.01, 4.88, 21.8], [-2.81, 4.88, 21.8], [4.24, 0.81, 19.48], [1.42, 0.81, 19.56], [2.82, 3.25, 19.55], [0.01, 3.25, 19.55]], "relaxed_positions_A": [[1.41, 0.82, 7.53], [0.0, 1.63, 8.39], [-1.41, 2.45, 9.38], [-1.41, 2.44, 11.34], [-1.4, 2.44, 13.34], [1.41, 0.81, 14.3], [-0.01, 1.62, 15.26], [0.03, 1.64, 17.35], [0.0, 3.26, 7.53], [-1.41, 4.07, 8.39], [0.0, 0.01, 9.38], [0.0, 0.0, 11.34], [-2.81, 4.88, 13.34], [0.0, 3.25, 14.31], [-1.4, 4.07, 15.27], [-1.4, 4.06, 17.33], [4.23, 0.82, 7.53], [2.82, 1.63, 8.39], [1.41, 2.45, 9.38], [1.41, 2.44, 11.34], [1.41, 2.44, 13.34], [4.23, 0.81, 14.3], [2.83, 1.62, 15.25], [2.79, 1.64, 17.35], [2.82, 3.26, 7.53], [1.41, 4.07, 8.39], [2.82, 0.01, 9.38], [2.82, 0.0, 11.34], [0.0, 4.88, 13.34], [2.82, 3.25, 14.3], [1.41, 4.08, 15.26], [1.41, 4.03, 17.35], [-1.41, 4.07, 30.82], [1.41, 4.04, 30.9], [0.01, 1.64, 30.9], [2.79, 1.63, 30.9], [1.4, 2.44, 28.68], [4.22, 2.44, 28.65], [-0.0, 4.88, 28.65], [2.81, 4.88, 28.64], [4.23, 0.81, 26.38], [1.41, 0.81, 26.38], [2.82, 3.25, 26.38], [-0.0, 3.25, 26.38], [-1.41, 4.07, 24.09], [1.41, 4.07, 24.09], [-0.0, 1.63, 24.09], [2.82, 1.63, 24.09], [1.41, 2.44, 21.83], [-1.41, 2.44, 21.81], [0.01, 4.88, 21.81], [-2.82, 4.88, 21.82], [4.23, 0.81, 19.53], [1.41, 0.82, 19.57], [2.81, 3.25, 19.57], [0.0, 3.25, 19.56]], "largest_force_eV_per_A": 0.027}, "run_times": ["structure search with the learned potential PET-MAD and D3 (56 atoms): 124 s on 16 vCPUs (AMD EPYC).", "r²SCAN+rVV10 relaxation of a slab in our DFT code, 5 runs (24 to 56 atoms): 28 to 206 s each on 16 vCPUs (AMD EPYC, Intel Xeon).", "r²SCAN+rVV10 single point of a slab in our DFT code, 5 runs (24 to 56 atoms): 73 to 190 s each on 16 vCPUs (AMD EPYC, Intel Xeon)."]}